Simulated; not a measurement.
{"formula": "Ba6SrZr(BO3)6", "space_group": "R-3", "property": "point defect", "of": {"defect": "Si on B's site"}, "method": {"name": "HSE06 supercell at one k-point, with the atoms held where r²SCAN left them after a search in PBEsol, and corrected for its size", "program": "VASP 6.6.1, with our DFT code for the band gap and the permittivities, and pydefect 0.10.1 for the correction"}, "notes": ["Charges from +1 to −1 were calculated, in a supercell of 64 atoms whose images lie 9.9 Å apart. There, at one mean-value k-point, away from Γ, VASP relaxed eleven defect structures with PBEsol, and then, with r²SCAN, the best at each charge that the defect held. A relaxation stops, often at its first step in the second functional, once it is predicted to gain under 4 meV more in the first or 8 meV in the second, and that gain is counted. One that runs out of steps may have up to 50 meV left. The size correction (after Kumagai and Oba) uses a static permittivity of 11.6 to 12.1 by axis.", "Only the nearest neighbours are listed, so longer bonds may be left out.", "The remaining notes are on the crystal's structure and ground state.", "The gap in r²SCAN is typically 20 to 30% too narrow, by our tests."], "caution": "Some of these results are doubtful; see the notes after them.", "values": {"host_band_gap_eV": 5.88, "stable_charges": null, "transition_levels": [{"charges": "+1/-1", "above_valence_band_eV": null, "below_conduction_band_eV": null}]}, "structure": {"cell": {"a": 12.982, "c": 9.627}, "sites": [["Ba", "18f", 0.0371, 0.4678, 0.3092], ["Sr", "3a", 0, 0, 0], ["Zr", "3b", 0, 0, 0.5], ["B", "18f", 0.0596, 0.1925, 0.2433], ["O", "18f", 0.0092, 0.2575, 0.1995], ["O", "18f", 0.0377, 0.8692, 0.1605], ["O", "18f", 0.0423, 0.1517, 0.3822]], "relaxed_in": "r²SCAN", "starting_structure": "a calculated one from the Materials Cloud three-dimensional crystals database, as copied in the data set Massive Atomic Diversity"}, "ground_state": {"method": "r²SCAN", "program": "our DFT code", "energy_above_hull_meV_per_atom": 0, "magnetic_order": "none"}, "notes_on_the_results": {"notes": ["VASP then ran HSE06 on three of the defect's structures and on the perfect cell, with the atoms held. Those are the states that were stable in r²SCAN or might become so, and the hybrid hasn't tested any other charge. The valence-band top is the perfect cell's highest level, moved by r²SCAN's step from its k-point to the true top, and the gap of 5.9 eV is HSE06's by our DFT code.", "The study in r²SCAN has these doubts. At a charge of −1, but for the move of the conduction-band bottom to HSE06's, electrons are bound hardly more deeply than in the perfect crystal, if at all, and may lie on the host. So that charge isn't counted. Whether a charge more negative than +1 is stable isn't known, since that turns on an energy that this method can't give. The hybrid ran only on its structures, so a level beside a charge of −1 isn't settled here either.", "As the Fermi level rises through the gap, the defect's charge seems to go from +1 to −1. (+1/−1) isn't settled, and came out 4.57 eV above the valence-band top and 1.31 eV below the conduction-band bottom. It takes more than one electron at once (negative U), and there the charge 0 lies 0.60 eV higher.", "Counting from the valence-band top, the study from r²SCAN's energies, in the same gap, has (+1/−1) at 4.55 eV. Not all of that study's levels are settled.", "At a charge of +1, it has 4 O at 1.60 to 1.72 Å, where B had 3 O at 1.37 to 1.41 Å, and lies 0.6 Å off the site, and 2 O atoms have moved 0.7 to 0.8 Å towards the defect's site. At a charge of −1, it has 3 O at 1.65 to 1.69 Å, where B had 3 O at 1.37 to 1.41 Å, and lies 0.5 Å off the site.", "HSE06 often makes so wide a gap too narrow, by a few tenths of an eV or, in the widest, by over 2 eV, so levels may lie further from one edge or both than is given, and one just inside the true gap may be missed."], "on_the_method": {"known_error": "Twenty donors' levels were 0.13 eV from measured ones on average, but the eight deeper than 0.1 eV were 0.3 off and the worst 1.2."}}, "run_times": {"this_property": ["Our DFT code, r²SCAN single point (32 atoms, 3×3×3 k-mesh): 8 s on 4 vCPUs (AMD EPYC).", "Our DFT code, HSE06 single point with band energies (32 atoms, 3×3×3 k-mesh, bands at 2 k-points): 2.4 min on 16 vCPUs (AMD EPYC).", "Our DFT code, r²SCAN single point with band energies (32 atoms, 54 k-points, bands at 4 k-points): 21 s on 4 vCPUs (Intel Xeon 6975P-C).", "Our DFT code, r²SCAN DFPT Γ-point phonons, permittivity and Born charges with their ground state (32 atoms, 3×3×3 k-mesh, further k-points of its own for the field's response): 65 s on 16 vCPUs (AMD EPYC).", "pydefect, finite-size charge corrections, 12 runs: 2 to 3 s each on 4 vCPUs, summing to 28 s.", "Its runs, timed or not, include those on the perfect crystal, and the semilocal search for the defect's structures."]}}